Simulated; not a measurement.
{"formula": "Zr2NiPdSn2", "space_group": "Pm", "property": "Mössbauer parameters", "of": {"nucleus": "119Sn"}, "method": {"name": "r²SCAN", "program": "dft", "known_error": "In our tests its isomer shifts missed 27 measured ones by 0.12 mm/s on average, and its splittings were typically a quarter off, and too large for tin(II)."}, "notes": ["The parameters are for atoms at rest. Velocities are for the γ ray of 23.87 keV. The splitting has the sign of eQVzz, for the excited level's tabulated quadrupole moment Q of −132 mb (Stone, IAEA, INDC(NDS)-0833, 2021). A site's number counts its element's sites in the structure's order.", "The isomer shift is against CaSnO₃ or SnO₂, from the density at the nucleus by a straight line that is fitted to the measured shifts of 27 sites. How well it ranks similar crystals hasn't been tested.", "Spin–orbit coupling is left out, which can move the gradients at and beside Sn. In our tests it moved some heavy elements' by next to nothing, and Bi's in Bi₂Se₃ by over half.", "Where the asymmetry is near 1, the signs and Vzz's axis say little.", "The remaining notes are on the crystal's structure and ground state.", "In an intermetallic compound, boride, carbide or silicide of a transition metal, the gap in r²SCAN can be too wide as well as too narrow."], "values": {"sites": {"Sn1": {"isomer_shift_mm_per_s": 1.52, "quadrupole_splitting_mm_per_s": -0.08, "Vzz_1e21_V_per_m2": 0.83, "asymmetry": 0.9, "Vzz_axis": "at 58° to its shortest bond (to Ni)"}, "Sn2": {"isomer_shift_mm_per_s": 1.54, "quadrupole_splitting_mm_per_s": -0.15, "Vzz_1e21_V_per_m2": 1.78, "asymmetry": 0.48, "Vzz_axis": "at 51° to its shortest bond (to Ni)"}, "Sn3": {"isomer_shift_mm_per_s": 1.54, "quadrupole_splitting_mm_per_s": 0.15, "Vzz_1e21_V_per_m2": -1.7, "asymmetry": 0.6, "Vzz_axis": "along b"}, "Sn4": {"isomer_shift_mm_per_s": 1.54, "quadrupole_splitting_mm_per_s": -0.09, "Vzz_1e21_V_per_m2": 1.03, "asymmetry": 0.46, "Vzz_axis": "at 81° to its shortest bond (to Ni)"}, "Sn5": {"isomer_shift_mm_per_s": 1.53, "quadrupole_splitting_mm_per_s": 0.1, "Vzz_1e21_V_per_m2": -1.15, "asymmetry": 0.55, "Vzz_axis": "towards a neighbouring Pd"}, "Sn6": {"isomer_shift_mm_per_s": 1.54, "quadrupole_splitting_mm_per_s": -0.05, "Vzz_1e21_V_per_m2": 0.49, "asymmetry": 0.87, "Vzz_axis": "along b"}, "Sn7": {"isomer_shift_mm_per_s": 1.53, "quadrupole_splitting_mm_per_s": 0.13, "Vzz_1e21_V_per_m2": -1.6, "asymmetry": 0.25, "Vzz_axis": "at 54° to its shortest bond (to Ni)"}, "Sn8": {"isomer_shift_mm_per_s": 1.54, "quadrupole_splitting_mm_per_s": 0.16, "Vzz_1e21_V_per_m2": -1.89, "asymmetry": 0.03, "Vzz_axis": "at 88° to its shortest bond (to Ni)"}}, "mean_isomer_shift_mm_per_s": 1.53}, "structure": {"cell": {"a": 7.651, "b": 4.408, "c": 14.629, "beta": 99.86}, "sites": [["Zr", "1a", 0, 0, 0], ["Zr", "1a", 0.2418, 0, 0.7486], ["Zr", "1a", 0.4896, 0, 0.4895], ["Zr", "1a", 0.7511, 0, 0.2488], ["Zr", "1b", 0.2361, 0.5, 0.2468], ["Zr", "1b", 0.4826, 0.5, 0.9946], ["Zr", "1b", 0.7398, 0.5, 0.7447], ["Zr", "1b", 0.9898, 0.5, 0.4891], ["Ni", "1a", 0.0559, 0, 0.1852], ["Ni", "1a", 0.3019, 0, 0.9342], ["Ni", "1a", 0.8049, 0, 0.43], ["Ni", "1b", 0.3021, 0.5, 0.4294], ["Pd", "1a", 0.5522, 0, 0.6812], ["Pd", "1b", 0.0531, 0.5, 0.682], ["Pd", "1b", 0.5551, 0.5, 0.1842], ["Pd", "1b", 0.8046, 0.5, 0.9346], ["Sn", "1a", 0.1186, 0, 0.3701], ["Sn", "1a", 0.3619, 0, 0.1207], ["Sn", "1a", 0.6102, 0, 0.8729], ["Sn", "1a", 0.8644, 0, 0.6132], ["Sn", "1b", 0.1211, 0.5, 0.8729], ["Sn", "1b", 0.3623, 0.5, 0.6129], ["Sn", "1b", 0.6169, 0.5, 0.3729], ["Sn", "1b", 0.8735, 0.5, 0.1239]], "relaxed_in": "r²SCAN", "starting_structure": "a calculated one from the Open Quantum Materials Database"}, "ground_state": {"method": "r²SCAN", "program": "dft", "energy_above_hull_meV_per_atom": 11, "magnetic_order": "none"}, "notes_on_the_results": {"notes": ["By Löwdin's projections, Sn2's valence shell holds 1.37 s and 3.23 p electrons, of which the p orbital along the axis of Vzz holds 1.07 electrons, and the two across it 1.08 each on average; Sn3's valence shell holds 1.37 s and 3.22 p electrons, of which the p orbital along the axis of Vzz holds 1.08 electrons, and the two across it 1.07 each on average; Sn8's valence shell holds 1.37 s and 3.23 p electrons, of which the p orbital along the axis of Vzz holds 1.09 electrons, and the two across it 1.07 each on average. These counts move charge from anions to cations, so they compare only between sites with like neighbours, and to about 0.03 electron. In our tests an imbalance of under 0.2 electron followed the gradient poorly. In a few test crystals an s electron was worth about +3.6 mm/s of shift, and a p electron −0.4."]}, "run_times": {"this_property": ["r²SCAN single point with electric field gradients (24 atoms, 84 k-points): 51 s on 16 vCPUs (AMD EPYC).", "r²SCAN single point (24 atoms, 84 k-points): 68 s on 16 vCPUs (AMD EPYC).", "Together these used 32 vCPU-minutes."]}}